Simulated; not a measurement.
{"formula": "Sc8CS3", "space_group": "R-3m", "property": "optical response and colour of a metal", "method": {"name": "r²SCAN", "program": "dft", "known_error": "In our tests on 21 metals, its reflectance near 633 nm missed the measured one by 4 percentage points in the median, but by 19 to 28 in copper, TiN and AuAl₂, and in an earlier test by 38 in VN."}, "notes": ["The spectrum is that of independent particles, without local fields or spin–orbit coupling. The free electrons' damping isn't calculated, but taken as 0.1 eV. The transitions between bands are smeared by 0.1 eV, and their lifetimes, which would smooth peaks and dips, are left out.", "A reflectance is a flat surface's at normal incidence, and the colour is that of its mirror reflection in daylight. They and ε are means over polarisations. The film is free-standing and has that mean ε, and the sunlight is AM1.5G. The sphere is far smaller than the wavelength, and a value for a range is a mean over photon energy.", "The lowest plasmon is taken as the first energy at which ε₁ rises through zero with an ε₂ under 2, or under 5 if that zero is sharp. The strongest peak of energy loss can lie far higher. Over 8 eV ε₁ often grazes zero, so the plasmon can be many eV wide, and another zero could have counted. Its energy hasn't been tested against measurement."], "values": {"unscreened_plasma_energy_of_free_electrons_eV": 2.02, "least_unscreened_plasma_energy_over_polarisations_eV": 1.69, "polarisation_of_plasmon_and_onset": "across c", "lowest_plasmon_eV": 14.37, "interband_onset_eV": null, "reflectance_percent": {"450 nm": 38, "550 nm": 40, "633 nm": 45, "650 nm": 46}, "permittivity_at_633_nm": {"ε1": -0.74, "ε2": 12}, "interband_ε2": {"0.5 eV": 52, "0.75 eV": 40, "1 eV": 23, "1.25 eV": 20, "1.5 eV": 17, "2 eV": 12, "3 eV": 7.8, "5 eV": 6.3}, "plasmonic_quality_−ε1/ε2_at_633_nm": 0.06, "colour_CIELAB": {"L*": 70, "a*": 3, "b*": 4, "C*": 5}, "sunlight_absorbed_by_an_opaque_piece_percent": 50, "daylight_through_a_10_nm_film_percent": 41, "width_of_hyperbolic_range_eV": 0.0, "absorption_of_a_small_sphere_in_water_um2_per_um3": {"400 to 700 nm": 23, "700 to 1350 nm": 8.5}, "mean_interband_ε2_from_800_to_2500_nm": 29}, "structure": {"cell": {"a": 7.068, "c": 16.648}, "sites": [["Sc", "6c", 0, 0, 0.2466], ["Sc", "18h", 0.1494, 0.8506, 0.0826], ["C", "3a", 0, 0, 0], ["S", "9e", 0.5, 0, 0]], "relaxed_in": "r²SCAN", "starting_structure": "a calculated one from the Alexandria database"}, "ground_state": {"method": "r²SCAN", "program": "dft", "energy_above_hull_meV_per_atom": 49, "magnetic_order": "none"}, "notes_on_the_results": {"notes": ["The free electrons' plasma energy is 2.02 eV (2.2 across c and 1.7 along c). The plasmon is given for light polarised across c, where the crystal conducts best. That polarisation's ε₁ first rises through zero at 0.41 eV, but with an ε₂ of 60 that is too damped to count as a plasmon. The lowest zero that is sharp, or has little loss, is the plasmon at 14.37 eV.", "For light polarised across c, the ε₂ of the transitions between bands is already over 1 at 0.3 eV, the lowest energy that is looked at, so no onset is given. A clear window, in which it stays under 1 just above the plasmon, is looked for only where the plasmon lies under 5 eV.", "At 633 nm, by axis, ε is 0.09 + 9.4i across c and −2.4 + 17i along c. Depending on the polarisation, it reflects 41% across c and 54% along c, a contrast of 13 points.", "The absorption of a small sphere of it in water has no strong, clear peak between 0.5 and 5 eV, but rises to 58 μm² per μm³ by 5 eV. The sphere's plasmon needs ε₁ near −3.5 and a small ε₂.", "From 1.81 eV to 3.33 eV, ε₁ is negative for one polarisation and positive for another, and that is the widest of several such stretches. But to count as hyperbolic it has to be larger in size than ε₂ in both, and no such range is 0.05 eV wide. Within that stretch it comes nearest at 2.56 eV, where ε is 2.5 + 7.5i across c and −3.1 + 9.4i along c."]}, "run_times": {"this_property": ["r²SCAN single point with independent-particle optics (12 atoms, 7×7×7 k-mesh, 165 bands, k·p interpolation between the k-points): 2.5 min on 4 vCPUs (AMD EPYC)."]}}